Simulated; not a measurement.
{"formula": "Sr2Ni3IrSb4", "space_group": "P-4m2", "property": "Mössbauer parameters", "of": {"nucleus": "121Sb"}, "method": {"name": "r²SCAN", "program": "dft", "known_error": "In our tests its isomer shifts missed 16 measured ones by 0.5 mm/s on average, and its quadrupole couplings missed 83 measured ones of various elements, three of them Sb's, by 10% in the median."}, "notes": ["The parameters are for atoms at rest. Velocities are for the γ ray of 37.13 keV. The coupling is eQVzz, for the ground level's tabulated quadrupole moment Q of −543 mb (Stone, IAEA, INDC(NDS)-0833, 2021). A site's number counts its element's sites in the structure's order.", "The hyperfine field rests on the calculated magnetic order, leaves out its orbital and dipolar parts, and isn't given as a value. At Sb in Pd₂MnSb it was 15% too large (Phys. Rev. C 13, OSTI 7362589).", "The isomer shift is against InSb, from the density at the nucleus by a straight line that is fitted to the measured shifts of 16 sites. In our tests that line put InSb itself at +0.47 mm/s, and not at zero. How well it ranks similar crystals hasn't been tested.", "Spin–orbit coupling is left out, which can move the gradients at and beside Ir and Sb. In our tests it moved some heavy elements' by next to nothing, and Bi's in Bi₂Se₃ by over half."], "caution": "Some of these results are doubtful; see the notes after them.", "structure": {"cell": {"a": 4.522, "c": 10.275}, "sites": [["Sr", "2g", 0, 0.5, 0.2458], ["Ni", "1a", 0, 0, 0], ["Ni", "2g", 0, 0.5, 0.6201], ["Ir", "1b", 0.5, 0.5, 0], ["Sb", "1c", 0.5, 0.5, 0.5], ["Sb", "1d", 0, 0, 0.5], ["Sb", "2g", 0, 0.5, 0.8691]], "relaxed_in": "r²SCAN", "starting_structure": "a calculated one from the Alexandria database"}, "values": {"sites": {"Sb1": {"isomer_shift_mm_per_s": 0.18, "quadrupole_coupling_mm_per_s": 9.22, "Vzz_1e21_V_per_m2": -21.0, "asymmetry": 0, "Vzz_axis": "along c", "contact_hyperfine_field_T": null}, "Sb2": {"isomer_shift_mm_per_s": 0.23, "quadrupole_coupling_mm_per_s": 9.34, "Vzz_1e21_V_per_m2": -21.3, "asymmetry": 0, "Vzz_axis": "along c", "contact_hyperfine_field_T": null}, "Sb3": {"isomer_shift_mm_per_s": 2.02, "quadrupole_coupling_mm_per_s": -0.71, "Vzz_1e21_V_per_m2": 1.63, "asymmetry": 0.67, "Vzz_axis": "at right angles to c", "contact_hyperfine_field_T": null}}, "mean_isomer_shift_mm_per_s": 1.11}, "ground_state": {"method": "r²SCAN", "program": "dft", "energy_above_hull_meV_per_atom": 47, "magnetic_order": "ferromagnetic", "kind_of_order_is_decided_in_this_method": false}, "notes_on_the_results": {"notes": ["The run for the nuclei lost most of the crystal's weak moments, so its values aren't those of the magnetic state.", "At Sb1 the calculation gives a contact hyperfine field of zero.", "At Sb2 the calculation gives a contact hyperfine field of zero.", "At Sb3 the calculation gives a contact hyperfine field of zero.", "By Löwdin's projections, Sb1's valence shell holds 1.60 s and 3.52 p electrons, of which the p orbital along the axis of Vzz holds 1.34 electrons, and the two across it 1.09 each on average; Sb2's valence shell holds 1.60 s and 3.51 p electrons, of which the p orbital along the axis of Vzz holds 1.34 electrons, and the two across it 1.09 each on average; Sb3's valence shell holds 1.50 s and 3.59 p electrons, of which the p orbital along the axis of Vzz holds 1.23 electrons, and the two across it 1.18 each on average. These counts move charge from anions to cations, so they compare only between sites with like neighbours, and to about 0.03 electron. In our tests such counts followed large changes of a gradient, but not always those of about 10%. In a few test crystals an s electron was worth about −19 mm/s of shift, and a p electron +1.", "The remaining notes are on the crystal's structure and ground state.", "The magnetic order is undecided, since the lowest states are too close to rank with confidence. DFT often gives a metal weak moments that the real one lacks, so this one's may not be real."]}, "run_times": {"this_property": ["r²SCAN single point with electric field gradients, 2 runs (10 atoms, spin-polarised): 2.1 min (968 k-points) and 3.5 min (1,960 k-points) on 16 vCPUs (AMD EPYC).", "r²SCAN single point (10 atoms, 432 k-points, spin-polarised): 50 s on 16 vCPUs (AMD EPYC).", "Together these used 1.7 vCPU-hours."]}}